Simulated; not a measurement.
{"formula": "GdB2", "space_group": "P6/mmm", "property": "Bader charges", "method": {"name": "r²SCAN, with Bader's analysis of the density", "program": "our DFT code", "known_error": "In our tests on over 100 crystals, our DFT code's and VASP's mean charges of an element differed by 0.01 e in the median, and by about 0.3 e at most, in perchlorates, where our DFT code's match a calculation with all the electrons."}, "notes": ["A Bader charge is not an oxidation state: in a salt it's usually smaller, and in an alloy it also counts how the atoms share the space.", "Our own script averages the atoms' charges, and gives any maximum of the density on a bond between two like atoms of a non-metal or metalloid to those atoms.", "Electrons between the atoms, as in an electride, count as an atom's unless the density has a maximum there.", "The remaining notes are on the crystal's structure and ground state.", "The measured crystal that matches it was made under high pressure, and may be only metastable at normal pressure.", "r²SCAN can choose the wrong magnetic order in a metal."], "structure": {"cell": {"a": 3.296, "c": 3.966}, "sites": [["Gd", "1a", 0, 0, 0], ["B", "2d", "1/3", "2/3", 0.5]], "relaxed_in": "r²SCAN", "starting_structure": "a measured one from the Crystallography Open Database"}, "values": {"mean_charges_e": {"Gd": 1.45, "B": -0.72}, "mean_basin_volumes_Å3": {"Gd": 15.4, "B": 11.0}}, "ground_state": {"method": "r²SCAN", "program": "our DFT code", "energy_above_hull_meV_per_atom": 64, "magnetic_order": "ferromagnetic"}, "run_times": {"this_property": ["Our DFT code, r²SCAN single point with Bader charges (3 atoms, 20×20×20 k-mesh, spin-polarised): 34 s on 4 vCPUs (AMD EPYC)."]}}